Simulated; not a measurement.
{"formula": "K3LuP2", "space_group": "Ibam", "property": "electric field gradients and quadrupole couplings", "method": {"name": "r²SCAN+rVV10", "program": "dft", "known_error": "In our tests on 74 crystals, 83 quadrupole couplings of various elements lay typically 10% from the measured ones, and within 25% four times in five, though small ones can be far off."}, "notes": ["The gradients are for atoms at rest. Vzz is the tensor's principal value of largest size. A coupling is the size of eQVzz/h, for the isotope's tabulated quadrupole moment Q (Stone, IAEA, INDC(NDS)-0833, 2021). A site's number counts its element's sites in the structure's order.", "Spin–orbit coupling is left out, which can move the gradients at and beside Lu. In our tests it moved some heavy elements' by next to nothing, and Bi's in Bi₂Se₃ by over half.", "The remaining notes are on the crystal's structure and ground state.", "The gap in r²SCAN+rVV10 is typically 20 to 30% too narrow, by our tests."], "structure": {"cell": {"a": 7.707, "b": 14.778, "c": 6.886}, "sites": [["K", "4a", 0, 0, 0.25], ["K", "8j", 0.2102, 0.3088, 0], ["Lu", "4b", 0.5, 0, 0.25], ["P", "8j", 0.1907, 0.5972, 0]], "relaxed_in": "r²SCAN+rVV10", "starting_structure": "a calculated one from the Open Quantum Materials Database"}, "values": {"sites": {"K1": {"Vzz_1e21_V_per_m2": -3.68, "asymmetry": 0.09, "Vzz_axis": "along a", "isotope": "39K", "quadrupole_coupling_size_MHz": 5.36, "highest_NQR_line_MHz": 2.69}, "K2": {"Vzz_1e21_V_per_m2": -2.66, "asymmetry": 0.63, "Vzz_axis": "at 20° to its shortest bond (to P)", "isotope": "39K", "quadrupole_coupling_size_MHz": 3.87, "highest_NQR_line_MHz": 2.06}, "Lu": {"Vzz_1e21_V_per_m2": -14.8, "asymmetry": 0.18, "isotope": "175Lu", "quadrupole_coupling_size_MHz": 1253, "highest_NQR_line_MHz": 268}, "P": {"Vzz_1e21_V_per_m2": 2.24, "asymmetry": 0.04}}}, "ground_state": {"method": "r²SCAN+rVV10", "program": "dft", "energy_above_hull_meV_per_atom": 21, "magnetic_order": "none"}, "run_times": {"this_property": ["r²SCAN+rVV10 single point with electric field gradients (12 atoms, 96 k-points): 43 s on 4 vCPUs (Intel Xeon)."]}}